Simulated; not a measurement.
{"formula": "Sr3AlSb3", "space_group": "Cmce", "property": "point defect", "of": {"defect": "interstitial H"}, "method": {"name": "r²SCAN+rVV10 supercell at one k-point, searched from several starting structures in PBEsol, corrected for its size, and set against HSE06's band edges", "program": "VASP 6.6.1, with our DFT code for the band edges and the permittivity, and pydefect 0.10.1 for the correction", "known_error": "Hydrogen's levels were 0.07 eV from measured ones on average in eight semiconductors; formation energies were 0.5 eV off for Schottky and Frenkel pairs, nearly all in halides, and a like calculation of neutral oxygen vacancies was 0.8 eV off."}, "notes": ["H₂ is taken as no richer than at 1000 K and 1 bar, and all else is at 0 K.", "Only a few of its possible places were calculated, so a lower one may have been missed. Only the nearest neighbours are listed, so longer bonds may be left out.", "The remaining notes are on the crystal's structure and ground state.", "Without spin–orbit coupling, a narrow gap in r²SCAN+rVV10 of a compound of Sb, Te, Hg or Tl can be too wide as well as too narrow.", "With spin–orbit coupling a gap in r²SCAN+rVV10 is usually too narrow, so it needn't be nearer the real one than the gap without."], "caution": "Some of these results are doubtful; see the notes after them.", "structure": {"cell": {"a": 20.421, "b": 6.906, "c": 13.524}, "sites": [["Sr", "8f", 0, 0.1888, 0.1466], ["Sr", "16g", 0.1758, 0.1968, 0.8703], ["Al", "8d", 0.4138, 0, 0], ["Sb", "8f", 0, 0.2125, 0.3929], ["Sb", "16g", 0.1605, 0.2115, 0.6223]], "relaxed_in": "r²SCAN+rVV10", "starting_structure": "a calculated one from the Materials Project"}, "values": {"host_band_gap_eV": 1.02, "stable_charges": [1, -1], "transition_levels": [{"charges": "+1/-1", "above_valence_band_eV": 0.66, "below_conduction_band_eV": 0.36}], "formation_energy_with_fermi_level_at_valence_band_top_eV": {"+1": 0.82, "-1": 2.14}, "formation_energy_with_fermi_level_in_mid_gap_eV": 1.33, "growth_for_these_energies": {"favours_the_defect": "most", "chemical_potentials_from_elements_at_0_K_eV": {"H": -0.71}, "in_equilibrium_with": ["H₂ gas at 1000 K and 1 bar"]}}, "ground_state": {"method": "r²SCAN+rVV10", "program": "our DFT code", "energy_above_hull_meV_per_atom": 0, "magnetic_order": "none"}, "notes_on_the_results": {"notes": ["Charges from +1 to −1 were calculated, in a supercell of 56 atoms whose images lie 10.8 Å apart. There, at one k-point, VASP relaxed twelve defect structures with PBEsol, and then, with r²SCAN+rVV10, the best at each charge that the defect held. A relaxation stops, often at its first step in the second functional, once it is predicted to gain under 4 meV more in the first or 8 meV in the second, and that gain is counted. One that runs out of steps may have up to 50 meV left. The size correction (after Kumagai and Oba) uses a static permittivity of 15.0 to 16.7 by axis.", "Aligned by the mean electrostatic potential, HSE06's valence-band top lies 0.18 eV below r²SCAN+rVV10's, and its conduction-band bottom 0.07 eV above r²SCAN+rVV10's, whose gap is 0.77 eV with the supercell's settings. These values leave out spin–orbit coupling, which narrows the ground state's gap by 0.18 eV. Unless it is said below, a deep level stays put while those edges move, so its depth changes by that edge's shift.", "The level (+1/−1) takes more than one electron at once (negative U), and there the charge 0 lies 0.24 eV higher.", "At a charge of +1, it has 1 Sb at 1.78 Å. At a charge of −1, it has 4 Sr at 2.59 to 2.65 Å and 1 Sb at 3.16 Å.", "These further numbers aren't settled. The distortion that traps the electron costs 0.59 eV, so that its light would peak at 0.31 eV.", "With the Fermi level at the valence-band top, the formation energy is 1.72 eV at a charge of 0. By these runs that charge is never stable.", "The remaining notes are on the crystal's structure and ground state.", "The ground state's band edges weren't searched for again with spin–orbit coupling, so its gap with that may be too wide."]}, "run_times": {"this_property": ["Our DFT code, r²SCAN single point (28 atoms, 12 k-points): 20 s on 4 vCPUs (Intel Xeon).", "Our DFT code, r²SCAN single point (28 atoms, 48 k-points): 72 s on 16 vCPUs (Intel Xeon).", "Our DFT code, r²SCAN single point with band energies, 3 runs (28 atoms): from 20 s (45 k-points, bands at 4 k-points) to 64 s (45 k-points, bands at 49 k-points) on 16 vCPUs (Intel Xeon), summing to 1.9 min.", "Our DFT code, HSE06 single point (28 atoms, 6 k-points): 78 s on 32 vCPUs (Intel Xeon).", "Our DFT code, r²SCAN DFPT Γ-point phonons, permittivity and Born charges with their ground state (28 atoms, 45 k-points, 128-point k-mesh for the field's response in a reduced basis): 33 min on 32 vCPUs (Intel Xeon).", "pydefect, finite-size charge corrections, 18 runs: 2 to 4 s each on 4 vCPUs (AMD EPYC), summing to 47 s.", "Its runs, timed or not, include those on the perfect crystal, and any on an element, but not those behind its hull of competing phases."]}}